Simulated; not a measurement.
{"formula": "ScCuBi2", "space_group": "P4/nmm", "property": "Bader charges", "method": {"name": "r²SCAN, with Bader's analysis of the density", "program": "our DFT code", "known_error": "In our tests on over 100 crystals, our DFT code's and VASP's mean charges of an element differed by 0.01 e in the median, and by about 0.3 e at most, in perchlorates, where our DFT code's match a calculation with all the electrons."}, "notes": ["Sites are numbered by element in the order of the structure's list, and are given only where an element's atoms differ by 0.05 e or more.", "A Bader charge is not an oxidation state: in a salt it's usually smaller, and in an alloy it also counts how the atoms share the space.", "Our own script averages the atoms' charges, and gives any maximum of the density on a bond between two like atoms of a non-metal or metalloid to those atoms.", "Electrons between the atoms, as in an electride, count as an atom's unless the density has a maximum there.", "The values leave out spin–orbit coupling."], "values": {"mean_charges_e": {"Sc": 1.5, "Cu": -0.26, "Bi": -0.62}, "charges_of_unlike_sites_e": {"Bi1": -0.53, "Bi2": -0.71}, "mean_basin_volumes_Å3": {"Sc": 13.3, "Cu": 16.4, "Bi": 31.0}}, "structure": {"origin_choice": 2, "cell": {"a": 4.423, "c": 9.38}, "sites": [["Sc", "2c", 0.25, 0.25, 0.2384], ["Cu", "2a", 0.75, 0.25, 0], ["Bi", "2b", 0.75, 0.25, 0.5], ["Bi", "2c", 0.25, 0.25, 0.8292]], "relaxed_in": "r²SCAN", "starting_structure": "a calculated one from the Alexandria database"}, "ground_state": {"method": "r²SCAN", "program": "our DFT code", "energy_above_hull_meV_per_atom": 162, "magnetic_order": "none"}, "run_times": {"this_property": ["Our DFT code, r²SCAN single point with Bader charges (8 atoms, 486 k-points): 43 s on 4 vCPUs (Intel Xeon)."]}}